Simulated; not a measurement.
{"formula": "Co4MnSe8", "space_group": "F-43m", "property": "shifts of the vibrations at Γ with pressure", "method": {"name": "harmonic modes at Γ, from force constants by displacements in r²SCAN, in cells with 2% less and more volume, with the shape and atoms relaxed, in the same magnetic order", "program": "The DFT code, with our own scripts for the modes and their slopes", "known_error": "In our only test on a metal, Sb, the slope was nearly twice the measured one, while in 14 insulators without moments, half of 62 measured slopes, all under 10 cm⁻¹ per GPa, were met within 0.4."}, "notes": ["A Grüneisen parameter is −d ln ν/d ln V, and a slope is that times the frequency over the bulk modulus, both at zero pressure and 0 K.", "In our tests, two codes' Grüneisen parameters differed by up to 0.15 for lines above 170 cm⁻¹, and mostly by up to 0.4 for those from 90 to 150, and none under 90 was compared. For a line near 90 cm⁻¹ that pressure softens fast, they were −5.9 and −4.4.", "In our tests on 20 non-magnetic metals in r²SCAN, 1.5 times the k-points along each axis changed the highest line's Grüneisen parameter by 3% or less in 18, and by 10 and 14% in the other two.", "The k-points can move a metal's low modes far: in our tests a denser mesh raised one by half in one metal, and made a large imaginary one real in another.", "The remaining notes are on the crystal's structure and ground state.", "Without a U, r²SCAN can turn an insulating sulfide or selenide with moments into a metal, as r²SCAN did GaV₄S₈ in our tests, though most such metals had no gap in HSE06 either.", "r²SCAN can give a metal moments that are too large, or that the real one lacks, and can choose the wrong order."], "caution": "Some of these results are doubtful; see the notes after them.", "values": {"highest_mode_slope_cm-1_per_GPa": 4.3, "highest_mode_gruneisen_parameter": 1.07, "least_gruneisen_parameter_of_modes_from_50_cm-1": -0.1, "modes": [{"frequency_cm-1": 102, "symmetry": "T1", "allowed_in": "neither Raman nor infrared", "gruneisen_parameter": 0.2, "slope_cm-1_per_GPa": 0.3, "kinetic_energy_and_motion": "Se 71%, Co 29%"}, {"frequency_cm-1": 111, "symmetry": "T2", "allowed_in": "Raman and infrared", "gruneisen_parameter": -0.1, "slope_cm-1_per_GPa": -0.2, "kinetic_energy_and_motion": "Se 64%, Mn 21%, Co 16%"}, {"frequency_cm-1": 134, "symmetry": "T2", "allowed_in": "Raman and infrared", "gruneisen_parameter": 1.0, "slope_cm-1_per_GPa": 2.0, "kinetic_energy_and_motion": "Se 80%"}, {"frequency_cm-1": 144, "symmetry": "T1", "allowed_in": "neither Raman nor infrared", "gruneisen_parameter": 1.4, "slope_cm-1_per_GPa": 2.9, "kinetic_energy_and_motion": "Se 97%"}, {"frequency_cm-1": 154, "symmetry": "E", "allowed_in": "Raman", "gruneisen_parameter": 1.1, "slope_cm-1_per_GPa": 2.5, "kinetic_energy_and_motion": "Se 99%"}, {"frequency_cm-1": 163, "symmetry": "E", "allowed_in": "Raman", "gruneisen_parameter": 0.2, "slope_cm-1_per_GPa": 0.4, "kinetic_energy_and_motion": "Se 75%, Co 25%"}, {"frequency_cm-1": 172, "symmetry": "A1", "allowed_in": "Raman", "gruneisen_parameter": 0.15, "slope_cm-1_per_GPa": 0.4, "kinetic_energy_and_motion": "Se 89%"}, {"frequency_cm-1": 190, "symmetry": "T2", "allowed_in": "Raman and infrared", "gruneisen_parameter": 1.14, "slope_cm-1_per_GPa": 3.2, "kinetic_energy_and_motion": "Se 93%"}, {"frequency_cm-1": 229, "symmetry": "A1", "allowed_in": "Raman", "gruneisen_parameter": 1.41, "slope_cm-1_per_GPa": 4.8, "kinetic_energy_and_motion": "Se 97%"}, {"frequency_cm-1": 235, "symmetry": "E", "allowed_in": "Raman", "gruneisen_parameter": 1.69, "slope_cm-1_per_GPa": 5.9, "kinetic_energy_and_motion": "Co 74%, Se 26%; stretches Co–Se"}, {"frequency_cm-1": 244, "symmetry": "T1", "allowed_in": "neither Raman nor infrared", "gruneisen_parameter": 1.23, "slope_cm-1_per_GPa": 4.5, "kinetic_energy_and_motion": "Co 69%, Se 31%; stretches Co–Se"}, {"frequency_cm-1": 245, "symmetry": "T2", "allowed_in": "Raman and infrared", "gruneisen_parameter": 1.13, "slope_cm-1_per_GPa": 4.1, "kinetic_energy_and_motion": "Co 73%, Se 27%; stretches Co–Se"}, {"frequency_cm-1": 259, "symmetry": "T2", "allowed_in": "Raman and infrared", "gruneisen_parameter": 1.26, "slope_cm-1_per_GPa": 4.9, "kinetic_energy_and_motion": "Co 73%, Se 26%; stretches Co–Se"}, {"frequency_cm-1": 267, "symmetry": "T2", "allowed_in": "Raman and infrared", "gruneisen_parameter": 1.86, "slope_cm-1_per_GPa": 7.4, "kinetic_energy_and_motion": "Mn 56%, Se 42%; stretches Mn–Se"}, {"frequency_cm-1": 274, "symmetry": "A1", "allowed_in": "Raman", "gruneisen_parameter": 1.07, "slope_cm-1_per_GPa": 4.3, "kinetic_energy_and_motion": "Co 86%; stretches Co–Se"}], "bulk_modulus_GPa": 67}, "structure": {"cell": {"a": 10.031}, "sites": [["Co", "16e", 0.3785, 0.3785, 0.3785], ["Mn", "4a", 0, 0, 0], ["Se", "16e", 0.138, 0.138, 0.138], ["Se", "16e", 0.6117, 0.6117, 0.6117]], "relaxed_in": "r²SCAN", "starting_structure": "a calculated one from the Alexandria database"}, "ground_state": {"method": "r²SCAN", "program": "dft", "energy_above_hull_meV_per_atom": 42, "magnetic_order": "ferromagnetic"}, "notes_on_the_results": {"notes": ["If it's really a metal, free electrons largely hide the infrared lines.", "A separate calculation of its harmonic spectrum, by frozen waves, found no imaginary mode at its own wavevectors.", "The remaining notes are on the crystal's structure and ground state.", "The Mn ions lie on a symmetry axis and, by a rough count from the net moment, may have their d level partly filled. Uniform strains that split it led to no clearly lower state, but no run started from a Jahn–Teller distortion that alternates from ion to ion. So r²SCAN could have missed a gap that needs such a distortion, or an order of the orbitals or charges."]}, "run_times": {"this_property": ["r²SCAN relaxation in a fixed cell, 3 runs (13 atoms, 7×7×7 k-mesh, spin-polarised): from 13 s (1 step) to 38 s (4 steps) on 16 vCPUs (AMD EPYC), summing to 82 s.", "r²SCAN finite-difference Γ-point phonons with their ground state, 3 runs (13 atoms, 7×7×7 k-mesh, spin-polarised): 9.5 to 16 min each on 16 vCPUs (Intel Xeon), summing to 40 min.", "Together these used 11 vCPU-hours."]}}